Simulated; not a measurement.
{"formula": "GdMo5O8", "space_group": "P2_1/c", "property": "Mössbauer parameters", "of": {"nucleus": "155Gd"}, "method": {"name": "r²SCAN", "program": "our DFT code", "known_error": "In our tests its isomer shifts missed 17 measured ones by 0.02 mm/s on average, of a range of 0.7."}, "notes": ["The parameters are for atoms at rest. Velocities are for the γ ray of 86.5 keV. They are calculated without the U, on the structure and in the magnetic order that r²SCAN+U gave. The coupling is eQVzz, for the ground level's tabulated quadrupole moment Q of +1270 mb (Stone, IAEA, INDC(NDS)-0833, 2021).", "The isomer shift is against a source in SmPd₃, from the density at the nucleus by a straight line that is fitted to the measured shifts of 17 sites. Thirteen of those sites are in closely related silicides, and none is in an oxide. In our tests on three metals, Vzz was 0.4 to 1.6 times the measured one.", "Spin–orbit coupling is left out, which can move the gradients at and beside Gd. In our tests it moved some heavy elements' by next to nothing, and Bi's in Bi₂Se₃ by over half.", "The gradients are those of the magnetic state, whose order, uneven filling of the orbitals or slight distortion can give a site a gradient or an asymmetry that the structure's symmetry forbids.", "The remaining notes are on the crystal's structure and ground state.", "In r²SCAN+U, our DFT code puts Mo₂O₃, of which our lists have no measured sample, 0.2 eV per Mo below a mixture of Mo and MoO₂, with the metal at its fitted energy. VASP, whose U acts on other orbitals, puts it 0.1 eV above. So the energy of a reaction in which trivalent Mo changes its valence is unsure by a few tenths of an eV per Mo, which can bear on the energy above the hull.", "The gap in r²SCAN+U may be too narrow, but a U on Mo or W can also open a gap in a crystal that is really a metal.", "r²SCAN+U can choose the wrong magnetic order, or give one to a crystal that really has none."], "caution": "The crystal's structure or ground state is in some doubt; see the notes after the results.", "structure": {"cell": {"a": 8.182, "b": 8.972, "c": 10.298, "beta": 109.91}, "sites": [["Gd", "4e", 0.204, 0.0171, 0.4631], ["Mo", "4e", 0.1175, 0.6386, 0.4842], ["Mo", "4e", 0.1077, 0.1256, 0.8147], ["Mo", "4e", 0.2961, 0.6368, 0.2802], ["Mo", "4e", 0.3014, 0.1199, 0.1252], ["Mo", "4e", 0.5073, 0.6397, 0.5813], ["O", "4e", 0.095, 0.5043, 0.1415], ["O", "4e", 0.1178, 0.7166, 0.8286], ["O", "4e", 0.0978, 0.2545, 0.4863], ["O", "4e", 0.0858, 0.0006, 0.1444], ["O", "4e", 0.3122, 0.7127, 0.0934], ["O", "4e", 0.2934, 0.2116, 0.3114], ["O", "4e", 0.4842, 0.0044, 0.7577], ["O", "4e", 0.5131, 0.741, 0.9067]], "relaxed_in": "r²SCAN+U (U = 2.7 eV on Mo)", "starting_structure": "a calculated one from the Open Quantum Materials Database"}, "values": {"sites": {"Gd": {"isomer_shift_mm_per_s": 0.63, "quadrupole_coupling_mm_per_s": -6.44, "Vzz_1e21_V_per_m2": -14.6, "asymmetry": 0.69, "Vzz_axis": "at 85° to its shortest bond (to O)"}}}, "ground_state": {"method": "r²SCAN+U", "program": "our DFT code", "energy_above_hull_meV_per_atom": 200, "magnetic_order": "antiferromagnetic"}, "notes_on_the_results": {"notes": ["No hyperfine field is given, since in our tests at Eu and Gd its contact part was 3 to 8 times the whole measured field.", "The remaining notes are on the crystal's structure and ground state.", "The crystal's relaxation moved far from the starting structure.", "The lowest calculated mixture of competing phases rests on the fitted energy of Mo, with which that metal's compounds are usually off by 0.1 eV for each of its atoms, and seldom by over 0.3. Alloys and other metal-rich compounds of Mo are left out in r²SCAN+U, and one of them might lower the mixture.", "The electrons with a U may settle in several states, and this is the lowest that a search found in this cell.", "A U works against bonds between atoms of Mo or W, and favours moments in their place. In this crystal, atoms of Mo or W have moments, and their polyhedra share edges or faces. Not all such neighbours really bond. But if these do, their moments, their couplings and the gap may be false, and a form with shorter bonds may be more stable. An oxide may also seem much more stable than it is: of 36 with such moments, the U lowered the energy above the hull in 28, and by over 100 meV per atom in 11."]}, "run_times": {"this_property": ["Our DFT code, r²SCAN single point (56 atoms, 16 k-points, spin-polarised): 7.1 min on 16 vCPUs (Intel Xeon).", "Our DFT code, r²SCAN single point (56 atoms, 60 k-points, spin-polarised): 80 s on 16 vCPUs (AMD EPYC).", "Our DFT code, r²SCAN single point with electric field gradients (56 atoms, 60 k-points, spin-polarised): 9.9 min on 16 vCPUs (Intel Xeon).", "Together these used 4.9 vCPU-hours."]}}